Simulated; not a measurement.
{"formula": "Cs2CdTe2", "space_group": "Ibam", "property": "effective masses", "method": {"name": "r²SCAN+rVV10 without spin–orbit coupling or phonons, as the bare bands' conductivity masses, averaged over each edge's carriers at 300 K", "program": "The DFT code and BoltzTraP2 26.3.1", "known_error": "In our tests against HSE06 with spin–orbit coupling, r²SCAN's mean masses were 8% off for the electrons of 12 semiconductors and 13% off for the holes of nine, which were mostly too light."}, "notes": ["A carrier's mass is the harmonic mean over directions.", "The distance to the next band is the least at one k-point, among the states within 0.1 eV of the edge.", "Spin–orbit coupling on its heavy atoms can change the masses markedly.", "Coordinates of k are in the reciprocal axes of the conventional cell.", "The remaining notes are on the crystal's structure and ground state.", "The gap in r²SCAN+rVV10 is typically 20 to 30% too narrow, by our tests.", "With spin–orbit coupling a gap in r²SCAN+rVV10 is usually too narrow, so it needn't be nearer the real one than the gap without."], "values": {"electron_mass_mₑ": 0.27, "electron_masses_by_direction_mₑ": {"along c": 0.23, "along a": 0.3, "along b": 0.31}, "electron_density_of_states_mass_mₑ": 0.27, "effective_density_of_conduction_states_at_300_K_per_cm3": 3.5e+18, "conduction_bottom_at": "Γ", "distance_to_the_next_conduction_band_eV": 0.46, "hole_mass_mₑ": 2.0, "hole_masses_by_direction_mₑ": {"along a": 1.1, "along c": 1.8, "along b": 9.4}, "hole_density_of_states_mass_mₑ": 5.3, "effective_density_of_valence_states_at_300_K_per_cm3": 3e+20, "valence_top_at": "near k = (0, 1, 0.25)", "distance_to_the_next_valence_band_eV": 0.0}, "structure": {"cell": {"a": 7.908, "b": 15.341, "c": 7.398}, "sites": [["Cs", "8j", 0.1774, 0.3564, 0], ["Cd", "4a", 0, 0, 0.25], ["Te", "8j", 0.1907, 0.1042, 0]], "relaxed_in": "r²SCAN+rVV10", "starting_structure": "a calculated one, made by putting other elements into a structure from the Materials Project or the Crystallography Open Database and relaxing it with the learned potential PET-OMat"}, "ground_state": {"method": "r²SCAN+rVV10", "program": "dft", "energy_above_hull_meV_per_atom": 0, "magnetic_order": "none"}, "run_times": {"this_property": ["r²SCAN+rVV10 single point with band energies, 6 runs (10 atoms, 3×3×3 k-mesh): from 7 s (bands at 30 k-points) to 35 s (bands at 116 k-points) on 16 vCPUs, summing to 1.8 min.", "r²SCAN+rVV10 single point with band energies (10 atoms, 3×3×3 k-mesh, bands at 1 k-point): 11 s on 4 vCPUs (Intel Xeon).", "BoltzTraP2, band interpolation and Boltzmann transport (10 atoms, 6 bands, 536 irreducible k-points): 10 s on 4 vCPUs (Intel Xeon).", "Together these used 30 vCPU-minutes."]}}